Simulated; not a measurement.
{"formula": "YFe3", "space_group": "R-3m", "property": "Bader charges", "method": {"name": "r²SCAN, with Bader's analysis of the density", "program": "our DFT code", "known_error": "In our tests on over 100 crystals, our DFT code's and VASP's mean charges of an element differed by 0.01 e in the median, and by about 0.3 e at most, in perchlorates, where our DFT code's match a calculation with all the electrons."}, "notes": ["Sites are numbered by element in the order of the structure's list, and are given only where an element's atoms differ by 0.05 e or more.", "A Bader charge is not an oxidation state: in a salt it's usually smaller, and in an alloy it also counts how the atoms share the space.", "Our own script averages the atoms' charges, and gives any maximum of the density on a bond between two like atoms of a non-metal or metalloid to those atoms.", "Electrons between the atoms, as in an electride, count as an atom's unless the density has a maximum there.", "The remaining notes are on the crystal's structure and ground state.", "r²SCAN puts the magnetic metals Cr, Fe and Co too low in energy beside many of their compounds, so one that has been made can seem unstable, most of all where that element is among its competing phases.", "r²SCAN can give a metal moments that are too large, or that the real one lacks, and can choose the wrong order."], "structure": {"cell": {"a": 5.188, "c": 24.366}, "sites": [["Y", "3a", 0, 0, 0], ["Y", "6c", 0, 0, 0.1421], ["Fe", "3b", 0, 0, 0.5], ["Fe", "6c", 0, 0, 0.3325], ["Fe", "18h", 0.1653, 0.8347, 0.4136]], "relaxed_in": "r²SCAN", "starting_structure": "a calculated one from the Materials Project"}, "values": {"mean_charges_e": {"Y": 1.5, "Fe": -0.5}, "charges_of_unlike_sites_e": {"Y1": 1.64, "Y2": 1.43, "Fe1": -0.67, "Fe2": -0.37, "Fe3": -0.51}, "mean_basin_volumes_Å3": {"Y": 15.2, "Fe": 16.0}}, "ground_state": {"method": "r²SCAN", "program": "our DFT code", "energy_above_hull_meV_per_atom": 28, "magnetic_order": "ferrimagnetic"}, "run_times": {"this_property": ["Our DFT code, r²SCAN single point with Bader charges (12 atoms, 500 k-points, spin-polarised): 29 s on 16 vCPUs (AMD EPYC)."]}}